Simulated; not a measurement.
{"formula": "FeTeSe", "space_group": "Pmn2_1", "property": "plasma frequency and Fermi velocity", "method": {"name": "r²SCAN", "program": "The DFT code and BoltzTraP2 26.3.1", "known_error": "In our tests on 28 metals, its plasma frequencies missed the measured ones by 13% in the median and were mostly too high, most of all in the magnets Fe and FeSn, at 1.7 and 2.6 times the measured."}, "notes": ["BoltzTraP2 interpolated the bands from 416 irreducible k-points. The sums over the Fermi surface are at 300 K, without spin–orbit coupling. The plasma frequency is Drude's, unscreened. All electrons are taken to have one mean free path λ, which isn't calculated. Correlations that make electrons heavier are left out.", "These are the figures of the magnetic order that is given, and can change much with that order.", "The remaining notes are on the crystal's structure and ground state.", "Without a U, r²SCAN can turn an insulating sulfide or selenide with moments into a metal, as r²SCAN did GaV₄S₈ in our tests, though most such metals had no gap in HSE06 either.", "r²SCAN can give a metal moments that are too large, or that the real one lacks, and can choose the wrong order."], "structure": {"cell": {"a": 3.88, "b": 5.385, "c": 6.412}, "sites": [["Fe", "2a", 0, 0.231, 0], ["Te", "2a", 0, 0.443, 0.3723], ["Se", "2a", 0, 0.0537, 0.6267]], "relaxed_in": "r²SCAN", "starting_structure": "a calculated one from the Open Quantum Materials Database"}, "values": {"plasma_frequency_eV": 2.14, "rms_fermi_velocity_1e5_m_per_s": 3.61, "resistivity_times_mean_free_path_1e-16_ohm_m2": 43.8, "lowest_plasma_frequency_eV": 1.75, "highest_plasma_frequency_eV": 2.46, "resistivity_times_mean_free_path_along_best_axis_1e-16_ohm_m2": 34.4, "resistivity_times_mean_free_path_along_worst_axis_1e-16_ohm_m2": 58.0}, "ground_state": {"method": "r²SCAN", "program": "dft", "energy_above_hull_meV_per_atom": 114, "magnetic_order": "antiferromagnetic"}, "notes_on_the_results": {"notes": ["The plasma frequency is 2.46 eV along a, 2.16 along b and 1.75 along c, with a root mean square of 2.14. On their own k-mesh, these sums have 0.30 states per eV and atom at the Fermi level.", "The resistivity times λ is 34.4 × 10⁻¹⁶ Ω m² along a, 45.0 along b and 58.0 along c, with a harmonic mean of 43.8."]}, "run_times": {"this_property": ["r²SCAN single point with band energies, 3 runs (6 atoms, 672 k-points, spin-polarised): from 26 s (bands at 416 k-points) to 77 s (bands at 155 k-points) on 16 vCPUs, summing to 2.3 min.", "BoltzTraP2, band interpolation and Boltzmann transport, 2 runs (6 atoms, 6 bands): 3 s (155 irreducible k-points) and 3 s (416 irreducible k-points) on 4 vCPUs (AMD EPYC).", "Together these used 37 vCPU-minutes."]}}